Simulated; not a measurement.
{"formula": "Zr2GeTe", "space_group": "R3m", "property": "electric field gradients and quadrupole couplings", "method": {"name": "r²SCAN", "program": "dft", "known_error": "In our tests on 74 crystals, 83 quadrupole couplings of various elements lay typically 10% from the measured ones, and within 25% four times in five, though small ones can be far off."}, "notes": ["The gradients are for atoms at rest. Vzz is the tensor's principal value of largest size. A coupling is the size of eQVzz/h, for the isotope's tabulated quadrupole moment Q (Stone, IAEA, INDC(NDS)-0833, 2021). A site's number counts its element's sites in the structure's order.", "Spin–orbit coupling is left out, which can move the gradients at and beside Te. In our tests it moved some heavy elements' by next to nothing, and Bi's in Bi₂Se₃ by over half."], "caution": "Some of these results are doubtful; see the notes after them.", "values": {"sites": {"Zr1": {"Vzz_1e21_V_per_m2": 0.01}, "Zr2": {"Vzz_1e21_V_per_m2": 0.65, "asymmetry": 0.0, "isotope": "91Zr", "quadrupole_coupling_size_MHz": 2.78, "highest_NQR_line_MHz": 0.833}, "Ge": {"Vzz_1e21_V_per_m2": 3.43, "asymmetry": 0.0, "Vzz_axis": "along c", "isotope": "73Ge", "quadrupole_coupling_size_MHz": 16.3, "highest_NQR_line_MHz": 2.71}, "Te": {"Vzz_1e21_V_per_m2": 5.26, "asymmetry": 0.0}}}, "structure": {"cell": {"a": 3.899, "c": 20.661}, "sites": [["Zr", "3a", 0, 0, 0], ["Zr", "3a", 0, 0, 0.1923], ["Ge", "3a", 0, 0, 0.5944], ["Te", "3a", 0, 0, 0.7632]], "relaxed_in": "r²SCAN", "starting_structure": "a calculated one from the Alexandria database"}, "ground_state": {"method": "r²SCAN", "program": "dft", "energy_above_hull_meV_per_atom": 24, "magnetic_order": "none"}, "notes_on_the_results": {"notes": ["By Löwdin's projections, Ge's p orbital along the axis of Vzz holds 1.05 electrons, and the two across it 1.09 each on average. These counts move charge from anions to cations, so they compare only between sites with like neighbours, and to about 0.03 electron. In our tests an imbalance of under 0.2 electron followed the gradient poorly.", "At Zr1, Zr2 and Te, a coarser mesh of k-points may change the gradient by up to a quarter, or by 0.04 × 10²¹ V/m² where it is small.", "At Zr1 the asymmetry comes out as 0.00, and 91Zr's coupling and highest NQR line as 0.046 and 0.014 MHz. Only Vzz is given as a value, and it shows only that the gradient is near zero, since in a metal so small a one may be mostly the k-mesh's noise."]}, "run_times": {"this_property": ["r²SCAN single point with electric field gradients (4 atoms, 13,500 k-points): 31 s on 16 vCPUs (AMD EPYC).", "r²SCAN single point with electric field gradients (4 atoms, 4,624 k-points): 47 s on 4 vCPUs (AMD EPYC).", "r²SCAN single point (4 atoms, 2,916 k-points): 41 s on 4 vCPUs (AMD EPYC).", "Together these used 14 vCPU-minutes."]}}